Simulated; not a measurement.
{"material": "CuPd(110) on WO₃(−101) (monoclinic tungsten trioxide structure)", "family": "metal films on oxides and halides", "design": {"metal": "CuPd(110)", "substrate": "WO3(-101)"}, "interface": "CuPd(110) on WO₃(−101) (monoclinic tungsten trioxide structure)", "metal_structure": "caesium chloride", "model": "A clean film on a clean face, at 0 K. It is strained to a common cell with at least six of its atoms to a layer, and never to a smaller one or a multiple of that, even where the two lattices match, so it usually meets the face at many different sites. The work of adhesion is the work to part them, or twice the metal's surface energy if that is less. The contact angle follows from it by the Young–Dupré equation.", "method": "r²SCAN+rVV10 with PAW at 450 eV, in the DFT code. The learned potential PET-MAD searched for the face's reconstruction and the film's placing, and DFT relaxed the lowest that it found, with the ceramic's lower half held and the film's outer layers rigid. There is no dipole correction. Each material's crystal and surface energy, and an insulator's band edges, were calculated once beforehand, and aren't among this design's timed runs.", "check_against_measurements": {"summary": "The work of adhesion was compared with published wetting, mostly read at second hand (Harding 1970, Ogino 1973, Li 1992, Gladkikh 2015, and others). Nearly all is of liquid drops, whose works were divided by 0.78, the median ratio of the liquids' measured tensions to the calculated surface energies. On 46 pairs, changes were 0.73 J/m² off, against 0.84 for predicting none, but changes of substrate alone were no better than predicting none, and Fe, Co and Ni on silica came out about 1 J/m² too low. So the least change is supported only for a change of metal. A single contact angle, fitted to all pairs, does better, at 0.60. Pairs that reacted in the laboratory were left out, though some are allowed here, such as Ti on MgO. The angle was not scored, and the height and the barrier are unchecked. Three pairs that were found later, on Y₂O₃ and BaTiO₃, were missed by 0.4 to 0.6 J/m², and leave those figures nearly as they are. Only 16 of the listed crystals were compared, so the rest are unchecked, as are films of Sb, Bi and compounds.", "properties": {"work of adhesion": {"bar": "missed, with an error in a change of 0.73 J/m² where at most 0.45 was allowed, and 73% of signs right where 80% were needed", "least_change_taken_as_resolved": "0.8 J/m²"}}, "failed": {"a work of adhesion's change between two substrates": "an error in a change of 0.68 J/m², against a bar of 0.45 and 0.60 for predicting no change"}}, "warnings": ["A barrier below about 1 eV may be no barrier at all, since r²SCAN's Fermi level stops near its own conduction edge, which lies up to 0.8 eV below HSE06's.", "There is no Hubbard U, and no spin unless the metal is a magnet, so electrons that pass to the oxide's cations are poorly described.", "The film is perfectly ordered, and none of its elements is let gather at a face. Its contact angle is only formal."], "work_of_adhesion_J_per_m2": 0.66, "work_to_part_J_per_m2": 0.66, "work_to_part_before_sides_relax_J_per_m2": 1.06, "work_to_part_by_PET_MAD_J_per_m2": 0.64, "given_back_as_sides_relax_J_per_m2": {"film": 0.02, "ceramic": 0.38}, "contact_angle_degrees": 131, "metal_surface_energy_J_per_m2": 1.95, "ceramic_surface_energy_mean_of_both_faces_J_per_m2": 0.78, "first_layer_above_highest_ceramic_atom_angstrom": 1.68, "first_layer_to_nearest_ceramic_atom": {"Cu–W": {"least_angstrom": 3.59, "mean_angstrom": 4.19, "film_atoms": 9, "film_atoms_near_the_least": 4, "near_means_within_angstrom": 0.35}, "Cu–O": {"least_angstrom": 1.97, "mean_angstrom": 2.87, "film_atoms": 9, "film_atoms_near_the_least": 4, "near_means_within_angstrom": 0.35}, "Pd–W": {"least_angstrom": 3.71, "mean_angstrom": 4.23, "film_atoms": 9, "film_atoms_near_the_least": 4, "near_means_within_angstrom": 0.35}, "Pd–O": {"least_angstrom": 2.22, "mean_angstrom": 2.91, "film_atoms": 9, "film_atoms_near_the_least": 4, "near_means_within_angstrom": 0.35}}, "in_the_top_angstrom_of_a_cell_of_the_bare_face": "2 O", "area_angstrom2": 113.3, "film_principal_strains": [0.023, -0.0112], "angle_as_laid_between_film_shortest_in_plane_bond_and_face_shortest_repeat_degrees": 18.9, "k_mesh": [4, 2, 1], "electron_barrier_with_HSE06_edges_eV": 0.08, "ceramic_HSE06_gap_on_its_mesh_eV": 3.1, "barrier_range_over_the_middle_atoms_eV": 0.5, "barrier_definition": "The bulk's HSE06 conduction edge, lined up on the electrostatic potential at the slab's middle atoms, less the slab's r²SCAN+rVV10 Fermi level. The range is the span of those atoms' line-ups. That span is between single sites of a thin, relaxed slab, and isn't the mean's error. In 173 test designs the innermost atoms alone moved the mean by at most about 0.25 eV.", "bulk_HSE06_and_r2SCAN_edges_seconds_on_16_CPUs": 1172, "crystals": ["WO₃ is indexed in P21/c, with a = 7.277 Å, b = 7.432 Å, c = 10.402 Å, β = 132.9°, as DFT relaxed it. It started from the Crystallography Open Database's entry 2106382, which PET-MAD relaxed first.", "CuPd is indexed in Pm-3m, with a = 2.966 Å, as DFT relaxed it. It started from the Crystallography Open Database's entry 9008813, which PET-MAD relaxed first."], "structure_relaxed_by_PET_MAD": {"cell_angstrom": [[0.0, 7.432, 0.0], [-15.239, 0.0, 0.0], [0.0, 0.0, 35.368]], "elements": ["W", "W", "W", "W", "O", "O", "O", "O", "O", "O", "O", "O", "O", "O", "O", "O", "O", "O", "O", "O", "O", "O", "O", "O", "O", "O", "O", "O", "W", "W", "W", "W", "W", "W", "W", "W", "O", "O", "O", "O", "O", "O", "O", "O", "O", "O", "O", "O", "O", "O", "O", "O", "O", "O", "O", "O", "O", "O", "O", "O", "W", "W", "W", "W", "W", "W", "W", "W", "O", "O", "O", "O", "O", "O", "O", "O", "O", "O", "O", "O", "O", "O", "O", "O", "O", "O", "O", "O", "O", "O", "O", "O", "W", "W", "W", "W", "W", "W", "W", "W", "O", "O", "O", "O", "O", "O", "O", "O", "O", "O", "O", "O", "O", "O", "O", "O", "O", "O", "O", "O", "O", "O", "O", "O", "W", "W", "W", "W", "Pd", "Pd", "Pd", "Pd", "Pd", "Pd", "Pd", "Pd", "Pd", "Cu", "Cu", "Cu", "Cu", "Cu", "Cu", "Cu", "Cu", "Cu", "Pd", "Pd", "Pd", "Pd", "Pd", "Pd", "Pd", "Pd", "Pd", "Cu", "Cu", "Cu", "Cu", "Cu", "Cu", "Cu", "Cu", "Cu", "Pd", "Pd", "Pd", "Pd", "Pd", "Pd", "Pd", "Pd", "Pd", "Cu", "Cu", "Cu", "Cu", "Cu", "Cu", "Cu", "Cu", "Cu", "Pd", "Pd", "Pd", "Pd", "Pd", "Pd", "Pd", "Pd", "Pd", "Cu", "Cu", "Cu", "Cu", "Cu", "Cu", "Cu", "Cu", "Cu"], "positions_angstrom": [[-3.199, 3.783, 7.18], [-10.818, 3.783, 7.18], [-3.421, 0.087, 7.182], [-11.04, 0.087, 7.182], [-3.081, 5.615, 7.352], [-10.7, 5.615, 7.352], [-3.549, 0.102, 5.5], [-11.168, 0.102, 5.5], [-10.736, 3.643, 5.501], [-3.116, 3.643, 5.501], [-3.531, 1.896, 7.521], [-11.15, 1.896, 7.521], [-4.948, 3.947, 8.006], [-12.568, 3.947, 8.006], [-5.064, 7.19, 8.013], [-12.684, 7.19, 8.013], [-1.636, 0.184, 7.977], [-9.256, 0.184, 7.977], [-1.534, 3.516, 8.002], [-9.154, 3.516, 8.002], [-1.716, 5.498, 9.701], [-9.336, 5.498, 9.701], [-7.039, 3.962, 9.605], [-14.658, 3.962, 9.605], [-7.199, 7.054, 9.626], [-14.818, 7.054, 9.626], [-5.478, 1.789, 9.605], [-13.097, 1.789, 9.605], [-1.616, 7.284, 9.821], [-9.236, 7.284, 9.821], [-5.035, 3.512, 9.832], [-12.655, 3.512, 9.832], [-5.47, 7.227, 9.907], [-13.09, 7.227, 9.907], [-1.115, 3.585, 9.886], [-8.735, 3.585, 9.886], [-4.997, 5.517, 10.19], [-12.616, 5.517, 10.19], [-3.28, 3.38, 10.058], [-10.899, 3.38, 10.058], [-3.351, 0.192, 10.033], [-10.971, 0.192, 10.033], [-1.067, 1.796, 10.076], [-8.686, 1.796, 10.076], [-1.172, 7.16, 11.707], [-8.792, 7.16, 11.707], [-1.157, 3.978, 11.703], [-8.776, 3.978, 11.703], [-5.533, 3.433, 11.713], [-13.153, 3.433, 11.713], [-5.512, 0.277, 11.705], [-13.131, 0.277, 11.705], [-5.001, 5.64, 13.18], [-12.62, 5.64, 13.18], [-3.254, 0.377, 13.228], [-10.873, 0.377, 13.228], [-3.35, 3.508, 13.229], [-10.969, 3.508, 13.229], [-1.046, 1.931, 13.272], [-8.666, 1.931, 13.272], [-5.446, 3.93, 13.497], [-13.065, 3.93, 13.497], [-1.131, 0.16, 13.502], [-8.751, 0.16, 13.502], [-1.663, 3.876, 13.569], [-9.283, 3.876, 13.569], [-4.968, 0.214, 13.574], [-12.588, 0.214, 13.574], [-1.734, 5.645, 13.818], [-9.352, 5.644, 13.821], [-7.062, 7.243, 13.866], [-14.684, 7.244, 13.869], [-7.156, 4.078, 13.868], [-14.776, 4.076, 13.867], [-5.398, 1.922, 13.898], [-13.015, 1.926, 13.897], [-4.856, 3.986, 15.412], [-12.475, 4.017, 15.412], [-4.85, 7.168, 15.411], [-12.487, 7.179, 15.419], [-1.687, 0.286, 15.411], [-9.288, 0.283, 15.426], [-1.645, 3.462, 15.424], [-9.264, 3.439, 15.418], [-1.537, 5.562, 17.085], [-9.16, 5.546, 17.042], [-7.044, 3.805, 16.97], [-14.664, 3.837, 16.974], [-7.106, 7.29, 16.962], [-14.741, 7.282, 16.958], [-5.246, 1.833, 17.041], [-12.861, 1.853, 16.996], [-1.608, 7.388, 17.187], [-9.23, 7.369, 17.209], [-4.942, 3.646, 17.192], [-12.561, 3.649, 17.185], [-5.354, 7.336, 17.189], [-12.987, 7.342, 17.214], [-1.17, 3.644, 17.212], [-8.793, 3.631, 17.207], [-5.095, 5.551, 17.544], [-12.72, 5.568, 17.572], [-3.216, 3.568, 17.58], [-10.839, 3.58, 17.581], [-3.323, 0.112, 17.587], [-10.946, 0.102, 17.606], [-1.183, 1.838, 17.506], [-8.831, 1.832, 17.528], [-1.069, 7.254, 19.162], [-8.625, 7.138, 19.144], [-0.983, 3.964, 19.171], [-8.6, 4.006, 19.157], [-5.512, 3.484, 19.153], [-13.142, 3.445, 19.147], [-5.549, 0.218, 19.16], [-13.25, 0.349, 19.136], [-6.779, 5.584, 20.213], [-14.364, 5.661, 19.941], [-14.93, 7.281, 21.876], [-7.022, 7.57, 21.884], [-7.005, 3.534, 21.88], [-14.578, 3.929, 21.887], [-15.021, 1.944, 20.261], [-7.424, 1.876, 19.962], [-7.034, 3.77, 20.087], [-14.628, 3.875, 20.08], [-14.811, 0.141, 20.1], [-7.108, 0.075, 20.083], [-1.655, 12.411, 23.628], [-3.324, 7.48, 23.622], [-6.692, 12.437, 23.624], [-4.967, 9.972, 23.619], [-8.457, 7.457, 23.605], [-11.749, 12.433, 23.611], [-10.105, 9.958, 23.613], [-13.435, 7.493, 23.595], [0.068, 9.948, 23.616], [-0.805, 7.502, 23.488], [-2.465, 9.945, 23.616], [-5.844, 7.457, 23.474], [-4.157, 12.446, 23.621], [-7.551, 9.947, 23.503], [-10.946, 7.488, 23.608], [-9.249, 12.428, 23.631], [-12.603, 9.943, 23.633], [-14.311, 12.441, 23.515], [0.07, 6.224, 25.632], [-1.589, 8.676, 25.646], [-5.045, 6.279, 25.648], [-3.314, 11.191, 25.694], [-6.703, 8.721, 25.632], [-10.088, 6.246, 25.686], [-8.384, 11.161, 25.674], [-11.788, 8.702, 25.692], [-13.482, 11.215, 25.675], [-2.484, 6.232, 25.679], [-4.151, 8.725, 25.679], [-7.561, 6.23, 25.676], [-5.847, 11.201, 25.685], [-9.24, 8.709, 25.67], [-12.635, 6.24, 25.664], [-10.935, 11.19, 25.681], [-14.312, 8.717, 25.676], [-0.779, 11.177, 25.686], [-1.626, 12.428, 27.77], [-3.319, 7.473, 27.77], [-6.705, 12.428, 27.77], [-5.012, 9.95, 27.77], [-8.398, 7.473, 27.77], [-11.785, 12.428, 27.77], [-10.092, 9.95, 27.77], [-13.478, 7.473, 27.77], [0.068, 9.95, 27.77], [-0.779, 7.473, 27.77], [-2.472, 9.95, 27.77], [-5.859, 7.473, 27.77], [-4.166, 12.428, 27.77], [-7.552, 9.95, 27.77], [-10.938, 7.473, 27.77], [-9.245, 12.428, 27.77], [-12.632, 9.95, 27.77], [-14.325, 12.428, 27.77], [0.068, 6.234, 29.867], [-1.626, 8.711, 29.867], [-5.012, 6.234, 29.867], [-3.319, 11.189, 29.867], [-6.705, 8.711, 29.867], [-10.092, 6.234, 29.867], [-8.398, 11.189, 29.867], [-11.785, 8.711, 29.867], [-13.478, 11.189, 29.867], [-2.472, 6.234, 29.868], [-4.166, 8.711, 29.868], [-7.552, 6.234, 29.868], [-5.859, 11.189, 29.868], [-9.245, 8.711, 29.868], [-12.632, 6.234, 29.868], [-10.938, 11.189, 29.868], [-14.325, 8.711, 29.868], [-0.779, 11.189, 29.868]]}, "structure_relaxed_by_DFT": {"cell_angstrom": [[0.0, 7.432, 0.0], [-15.239, 0.0, 0.0], [0.0, 0.0, 35.368]], "elements": ["W", "W", "W", "W", "O", "O", "O", "O", "O", "O", "O", "O", "O", "O", "O", "O", "O", "O", "O", "O", "O", "O", "O", "O", "O", "O", "O", "O", "W", "W", "W", "W", "W", "W", "W", "W", "O", "O", "O", "O", "O", "O", "O", "O", "O", "O", "O", "O", "O", "O", "O", "O", "O", "O", "O", "O", "O", "O", "O", "O", "W", "W", "W", "W", "W", "W", "W", "W", "O", "O", "O", "O", "O", "O", "O", "O", "O", "O", "O", "O", "O", "O", "O", "O", "O", "O", "O", "O", "O", "O", "O", "O", "W", "W", "W", "W", "W", "W", "W", "W", "O", "O", "O", "O", "O", "O", "O", "O", "O", "O", "O", "O", "O", "O", "O", "O", "O", "O", "O", "O", "O", "O", "O", "O", "W", "W", "W", "W", "Pd", "Pd", "Pd", "Pd", "Pd", "Pd", "Pd", "Pd", "Pd", "Cu", "Cu", "Cu", "Cu", "Cu", "Cu", "Cu", "Cu", "Cu", "Pd", "Pd", "Pd", "Pd", "Pd", "Pd", "Pd", "Pd", "Pd", "Cu", "Cu", "Cu", "Cu", "Cu", "Cu", "Cu", "Cu", "Cu", "Pd", "Pd", "Pd", "Pd", "Pd", "Pd", "Pd", "Pd", "Pd", "Cu", "Cu", "Cu", "Cu", "Cu", "Cu", "Cu", "Cu", "Cu", "Pd", "Pd", "Pd", "Pd", "Pd", "Pd", "Pd", "Pd", "Pd", "Cu", "Cu", "Cu", "Cu", "Cu", "Cu", "Cu", "Cu", "Cu"], "positions_angstrom": [[-3.199, 3.783, 7.18], [-10.818, 3.783, 7.18], [-3.421, 0.087, 7.182], [-11.04, 0.087, 7.182], [-3.081, 5.615, 7.352], [-10.7, 5.615, 7.352], [-3.549, 0.102, 5.5], [-11.168, 0.102, 5.5], [-10.736, 3.643, 5.501], [-3.116, 3.643, 5.501], [-3.531, 1.896, 7.521], [-11.15, 1.896, 7.521], [-4.948, 3.947, 8.006], [-12.568, 3.947, 8.006], [-5.064, 7.19, 8.013], [-12.684, 7.19, 8.013], [-1.636, 0.184, 7.977], [-9.256, 0.184, 7.977], [-1.534, 3.516, 8.002], [-9.154, 3.516, 8.002], [-1.716, 5.498, 9.701], [-9.336, 5.498, 9.701], [-7.039, 3.962, 9.605], [-14.658, 3.962, 9.605], [-7.199, 7.054, 9.626], [-14.818, 7.054, 9.626], [-5.478, 1.789, 9.605], [-13.097, 1.789, 9.605], [-1.616, 7.284, 9.821], [-9.236, 7.284, 9.821], [-5.035, 3.512, 9.832], [-12.655, 3.512, 9.832], [-5.47, 7.227, 9.907], [-13.09, 7.227, 9.907], [-1.115, 3.585, 9.886], [-8.735, 3.585, 9.886], [-4.997, 5.517, 10.19], [-12.616, 5.517, 10.19], [-3.28, 3.38, 10.058], [-10.899, 3.38, 10.058], [-3.351, 0.192, 10.033], [-10.971, 0.192, 10.033], [-1.067, 1.796, 10.076], [-8.686, 1.796, 10.076], [-1.172, 7.16, 11.707], [-8.792, 7.16, 11.707], [-1.157, 3.978, 11.703], [-8.776, 3.978, 11.703], [-5.533, 3.433, 11.713], [-13.153, 3.433, 11.713], [-5.512, 0.277, 11.705], [-13.131, 0.277, 11.705], [-5.001, 5.64, 13.18], [-12.62, 5.64, 13.18], [-3.254, 0.377, 13.228], [-10.873, 0.377, 13.228], [-3.35, 3.508, 13.229], [-10.969, 3.508, 13.229], [-1.046, 1.931, 13.272], [-8.666, 1.931, 13.272], [-5.446, 3.93, 13.497], [-13.065, 3.93, 13.497], [-1.131, 0.16, 13.502], [-8.751, 0.16, 13.502], [-1.663, 3.876, 13.569], [-9.283, 3.876, 13.569], [-4.968, 0.214, 13.574], [-12.588, 0.214, 13.574], [-1.738, 5.654, 13.784], [-9.361, 5.652, 13.789], [-7.057, 7.229, 13.841], [-14.677, 7.233, 13.845], [-7.165, 4.089, 13.841], [-14.783, 4.087, 13.844], [-5.415, 1.93, 13.87], [-13.028, 1.933, 13.877], [-4.884, 3.989, 15.383], [-12.494, 4.018, 15.383], [-4.842, 7.186, 15.381], [-12.476, 7.18, 15.387], [-1.668, 0.283, 15.382], [-9.266, 0.283, 15.395], [-1.651, 3.478, 15.397], [-9.273, 3.454, 15.39], [-1.652, 5.57, 17.062], [-9.277, 5.564, 17.024], [-7.066, 3.934, 16.993], [-14.68, 3.948, 16.986], [-7.11, 7.2, 16.982], [-14.742, 7.19, 16.962], [-5.348, 1.855, 16.973], [-12.959, 1.857, 16.93], [-1.64, 7.413, 17.194], [-9.261, 7.416, 17.222], [-4.928, 3.673, 17.205], [-12.556, 3.645, 17.184], [-5.365, 7.376, 17.186], [-12.999, 7.349, 17.208], [-1.174, 3.675, 17.218], [-8.805, 3.69, 17.205], [-4.976, 5.571, 17.487], [-12.619, 5.57, 17.526], [-3.211, 3.466, 17.567], [-10.843, 3.48, 17.564], [-3.342, 0.247, 17.572], [-10.971, 0.226, 17.59], [-1.101, 1.842, 17.425], [-8.766, 1.849, 17.447], [-1.132, 7.265, 19.123], [-8.704, 7.176, 19.106], [-1.046, 3.939, 19.155], [-8.686, 3.986, 19.143], [-5.482, 3.504, 19.104], [-13.109, 3.453, 19.099], [-5.513, 0.218, 19.133], [-13.216, 0.325, 19.11], [-6.823, 5.581, 20.065], [-14.426, 5.639, 19.807], [-14.946, 7.254, 21.802], [-7.027, 7.585, 21.794], [-7.029, 3.553, 21.789], [-14.498, 3.916, 21.802], [-15.004, 1.921, 20.158], [-7.394, 1.865, 19.825], [-7.068, 3.715, 20.008], [-14.64, 3.822, 20.019], [-14.817, 0.086, 20.033], [-7.11, 0.021, 20.011], [-1.676, 12.437, 23.523], [-3.333, 7.483, 23.515], [-6.713, 12.44, 23.508], [-4.961, 9.954, 23.517], [-8.469, 7.481, 23.485], [-11.771, 12.433, 23.505], [-10.1, 9.969, 23.504], [-13.441, 7.49, 23.478], [0.071, 9.963, 23.506], [-0.82, 7.534, 23.399], [-2.456, 9.955, 23.483], [-5.849, 7.443, 23.392], [-4.182, 12.442, 23.492], [-7.545, 9.951, 23.415], [-10.955, 7.49, 23.492], [-9.265, 12.446, 23.516], [-12.607, 9.942, 23.51], [-14.336, 12.453, 23.425], [0.067, 6.243, 25.515], [-1.602, 8.7, 25.526], [-5.037, 6.273, 25.527], [-3.316, 11.199, 25.558], [-6.708, 8.722, 25.517], [-10.089, 6.258, 25.557], [-8.39, 11.171, 25.546], [-11.792, 8.714, 25.559], [-13.48, 11.224, 25.547], [-2.486, 6.245, 25.559], [-4.154, 8.729, 25.56], [-7.563, 6.237, 25.546], [-5.847, 11.21, 25.554], [-9.25, 8.715, 25.546], [-12.63, 6.257, 25.542], [-10.935, 11.202, 25.552], [-14.316, 8.729, 25.55], [-0.785, 11.19, 25.556], [-1.628, 12.438, 27.622], [-3.321, 7.483, 27.622], [-6.707, 12.438, 27.622], [-5.014, 9.96, 27.622], [-8.4, 7.483, 27.622], [-11.787, 12.438, 27.622], [-10.094, 9.96, 27.622], [-13.48, 7.483, 27.622], [0.066, 9.96, 27.622], [-0.781, 7.482, 27.622], [-2.474, 9.96, 27.622], [-5.861, 7.482, 27.622], [-4.167, 12.437, 27.622], [-7.554, 9.96, 27.622], [-10.94, 7.482, 27.622], [-9.247, 12.437, 27.622], [-12.633, 9.96, 27.622], [-14.327, 12.437, 27.622], [0.066, 6.244, 29.719], [-1.628, 8.721, 29.719], [-5.014, 6.244, 29.719], [-3.321, 11.199, 29.719], [-6.707, 8.721, 29.719], [-10.094, 6.244, 29.719], [-8.4, 11.199, 29.719], [-11.787, 8.721, 29.719], [-13.48, 11.199, 29.719], [-2.474, 6.244, 29.719], [-4.167, 8.721, 29.719], [-7.554, 6.244, 29.719], [-5.861, 11.199, 29.719], [-9.247, 8.721, 29.719], [-12.633, 6.244, 29.719], [-10.94, 11.199, 29.719], [-14.327, 8.721, 29.719], [-0.781, 11.199, 29.719]]}, "notes_on_the_results": {"warnings": ["The ceramic's top, from which the height is taken, is at its highest O, and 0.23 Å above the bare face's. Of the atoms in its outer 1 Å, 4 of 4 O have risen by 0.22 to 0.23 Å."]}, "run_times": ["search of a film's placings with PET-MAD (200 atoms): 301 s on 16 vCPUs (AMD EPYC).", "r²SCAN+rVV10 relaxation of a slab, 5 runs (72 to 200 atoms): 156 to 2,160 s each on 16 vCPUs (AMD EPYC, Intel Xeon).", "r²SCAN+rVV10 levels of a slab (200 atoms): 265 s on 16 vCPUs (AMD EPYC)."]}